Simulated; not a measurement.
{"formula": "SrGeTeO6", "space_group": "P312", "property": "point defect", "of": {"defect": "Pr on Sr's site"}, "method": {"name": "HSE06 supercell at one k-point, with the atoms held where r²SCAN left them after a search in PBEsol, and corrected for its size, with the 4f electrons of Pr held in the core, as many as Pr³⁺ has", "program": "VASP 6.6.1, with our DFT code for the band gap and the permittivities, and pydefect 0.10.1 for the correction", "known_error": "This sort of defect wasn't checked systematically, but donors' levels deeper than 0.1 eV were 0.3 eV from measured ones on average, and anion vacancies' 0.5 eV; any level at which the 4f shell of Pr gains or loses an electron is missing, and so is any charge that needs one."}, "notes": ["Charges from +1 to −1 were calculated, in a supercell of 72 atoms whose images lie 10.2 Å apart. There, at one mean-value k-point, away from Γ, VASP relaxed ten defect structures with PBEsol, and then, with r²SCAN, the best at each charge that the defect held. A relaxation stops, often at its first step in the second functional, once it is predicted to gain under 4 meV more in the first or 8 meV in the second, and that gain is counted. One that runs out of steps may have up to 50 meV left. The size correction (after Kumagai and Oba) uses a static permittivity of 6.9 to 10.1 by axis.", "VASP then ran HSE06 on three of the defect's structures and on the perfect cell, with the atoms held. Those are the states that were stable in r²SCAN or might become so, and the hybrid hasn't tested any other charge. The valence-band top is the perfect cell's highest level, moved by r²SCAN's step from its k-point to the true top, and the gap of 5.1 eV is HSE06's by our DFT code. These values leave out spin–orbit coupling, which hardly changes the ground state's gap.", "The 4f electrons of Pr are held in the core, so any band edge, level or trapping that they would bring is left out.", "This Pr has its usual valence at a charge of +1, so at −1 the last electrons may be trapped on the host's atoms beside it. Only the nearest neighbours are listed, so longer bonds may be left out.", "The remaining notes are on the crystal's structure and ground state.", "The gap in r²SCAN is typically 20 to 30% too narrow, by our tests."], "caution": "Some of these results are doubtful; see the notes after them.", "values": {"host_band_gap_eV": 5.13, "stable_charges": null, "transition_levels": [{"charges": "+1/-1", "above_valence_band_eV": null, "below_conduction_band_eV": null}]}, "structure": {"cell": {"a": 5.079, "c": 5.442}, "sites": [["Sr", "1a", 0, 0, 0], ["Ge", "1d", "1/3", "2/3", 0.5], ["Te", "1f", "2/3", "1/3", 0.5], ["O", "6l", 0.004, 0.3823, 0.6977]], "relaxed_in": "r²SCAN", "starting_structure": "a measured one from the Crystallography Open Database"}, "ground_state": {"method": "r²SCAN", "program": "our DFT code", "energy_above_hull_meV_per_atom": 0, "magnetic_order": "none"}, "notes_on_the_results": {"notes": ["As the Fermi level rises through the gap, the defect's charge seems to go from +1 to −1. (+1/−1) isn't settled: at a charge of 0, the study in r²SCAN, with self-interaction taken out, traps its electron, and the hybrid binds it less than that study does, and by under 0.6 eV if at all, on a structure from that study. Whatever that state's energy, the charges +1 and −1 cross 4.68 eV above the valence-band top and 0.45 eV below the conduction-band bottom, so the donor level is at least that deep. The charge of −1 may not be stable at all, since the state at a charge of 0 may lie lower.", "Counting from the valence-band top, the study from r²SCAN's energies, in the same gap, has (+1/0) at 4.26 eV. That study's energy at a charge of 0 isn't plain r²SCAN's, whose self-interaction tends to spread a carrier. The trapped electron's energy is taken from its orbital, as calculated in the same structure without that carrier. Not all of that study's levels are settled.", "At a charge of +1, it has 6 O at 2.47 Å, where Sr had 6 O at 2.54 Å. At a charge of −1, it has 6 O at 2.19 to 2.57 Å, where Sr had 6 O at 2.54 Å.", "With self-interaction taken out, the study in r²SCAN traps an electron 0.87 eV from the conduction-band bottom, at a charge of 0. Methods can differ by half an eV or more on such a carrier, even on one structure.", "These further numbers aren't settled. A state at a charge of 0 isn't counted, since a carrier is bound less than in r²SCAN with its self-interaction taken out. If it is counted, then by HSE06's own states, at +1, 0 and −1, the metastable (+1/0) lies 0.22 eV below the conduction-band bottom.", "No starting structure put a second electron into the first one's distortion, so a state with two may lie lower than any here, which would deepen its level or add one.", "HSE06 often makes so wide a gap too narrow, by a few tenths of an eV or, in the widest, by over 2 eV, so levels may lie further from one edge or both than is given, and one just inside the true gap may be missed."]}, "run_times": {"this_property": ["Our DFT code, r²SCAN single point (9 atoms, 81 k-points): 11 s on 4 vCPUs (AMD EPYC).", "Our DFT code, HSE06 single point with band energies (9 atoms, 4×4×4 k-mesh, bands at 1 k-point): 19 s on 16 vCPUs (AMD EPYC).", "Our DFT code, r²SCAN single point with band energies (9 atoms, 6×6×6 k-mesh, bands at 4 k-points): 11 s on 4 vCPUs (AMD EPYC).", "Our DFT code, r²SCAN DFPT Γ-point phonons, permittivity and Born charges with their ground state (9 atoms, 81 k-points, further k-points of its own for the field's response): 14 s on 16 vCPUs (AMD EPYC).", "pydefect, finite-size charge corrections, 14 runs: 2 s each on 4 vCPUs, summing to 28 s.", "Its runs, timed or not, include those on the perfect crystal, and the semilocal search for the defect's structures."]}}